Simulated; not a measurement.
{"formula": "Cs2ZnGe3S8", "space_group": "P2_1/c", "property": "relaxed structure and ground state", "method": {"name": "LAK", "program": "VASP 6.6.1", "in_general": "The crystal is relaxed with density functional theory in VASP, a plane-wave PAW code, using LAK, a meta-GGA functional, with spin. DFT starts from a learned potential's guess (PET-MAD or PET-OMat) where that lies near the starting structure, and from the starting structure too where the guess goes far. A few collinear magnetic orders are tried wherever a moment survives, and the relaxation keeps the starting symmetry unless such an order lowers it. All this is at 0 K, for perfectly ordered crystals, without zero-point energy, spin–orbit coupling, a Hubbard U or long-range dispersion forces. VASP gives the energies, forces and stresses, and our own optimiser moves the atoms and the cell, with the stress corrected for the finite cutoff."}, "caution": "Some of these results are doubtful; see the notes after them.", "values": {"volume_Å3_per_atom": 28.92, "density_g_per_cm3": 3.3, "formation_energy_eV_per_atom": -0.89, "band_gap_eV": 2.69, "least_direct_gap_eV": 2.72, "magnetic_order": "none"}, "structure": {"cell": {"a": 7.371, "b": 17.236, "c": 15.566, "beta": 125}, "sites": [["Cs", "4e", 0.1733, 0.0611, 0.3954], ["Cs", "4e", 0.2259, 0.6512, 0.4451], ["Zn", "4e", 0.1961, 0.1457, 0.7362], ["Ge", "4e", 0.3133, 0.647, 0.7716], ["Ge", "4e", 0.4672, 0.0224, 0.1994], ["Ge", "4e", 0.4766, 0.6843, 0.2074], ["S", "4e", 0.1953, 0.645, 0.873], ["S", "4e", 0.1647, 0.5448, 0.6553], ["S", "4e", 0.1686, 0.7499, 0.158], ["S", "4e", 0.3239, 0.031, 0.8414], ["S", "4e", 0.315, 0.2371, 0.334], ["S", "4e", 0.3474, 0.1407, 0.1245], ["S", "4e", 0.3548, 0.5654, 0.132], ["S", "4e", 0.3237, 0.1478, 0.6281]], "relaxed_in": "LAK", "starting_structure": "a calculated one from the Open Quantum Materials Database", "before_relaxation": {"space_group": "P2_1/c", "cell": {"a": 7.311, "b": 17.079, "c": 14.728, "beta": 116.02}, "sites": [["Cs", "4e", 0.1329, 0.0613, 0.3893], ["Cs", "4e", 0.2206, 0.6509, 0.4546], ["Zn", "4e", 0.2406, 0.1464, 0.743], ["Ge", "4e", 0.2767, 0.6491, 0.7772], ["Ge", "4e", 0.4628, 0.0204, 0.2021], ["Ge", "4e", 0.4766, 0.6847, 0.2061], ["S", "4e", 0.1095, 0.6475, 0.8701], ["S", "4e", 0.1696, 0.5441, 0.6673], ["S", "4e", 0.1764, 0.7418, 0.175], ["S", "4e", 0.3317, 0.0344, 0.8494], ["S", "4e", 0.3411, 0.2457, 0.3546], ["S", "4e", 0.3617, 0.1408, 0.1315], ["S", "4e", 0.3883, 0.5632, 0.1346], ["S", "4e", 0.3928, 0.149, 0.6312]]}}, "notes_on_the_results": {"notes": ["Relaxed Cs₂ZnGe₃S₈: space group P2_1/c, 56 atoms in the primitive cell, 28.92 Å³ per atom, 3.30 g/cm³", "Neighbours: Cs1 has 10 S at 3.46 to 4.18 Å [1 more S at 5.00 Å]. Cs2 has 10 S at 3.65 to 4.13 Å [1 more S at 4.57 Å]. Zn has 4 S at 2.35 to 2.39 Å [ZnS₄ tetrahedron, angles 107 to 114°]. Ge1, Ge2 and Ge3 have 4 S at 2.18 to 2.30 Å [GeS₄ tetrahedron, angles 95 to 116°]. S1 has 1 Ge at 2.20 Å, 1 Zn at 2.36 Å (Ge–S–Zn 108°) and 3 Cs (1 at 3.58, 1 at 3.65 and 1 at 4.18 Å). S2 and S7 have 2 Ge at 2.24 to 2.30 Å (84 to 102° apart) and 3 Cs at 3.67 to 4.13 Å. S3 and S6 have 2 Ge at 2.24 to 2.29 Å (85 to 101° apart) and 2 Cs at 3.72 to 3.96 Å. S4 and S5 have 1 Ge at 2.18 Å, 1 Zn at 2.37 to 2.39 Å (Ge–S–Zn 103°) and 3 Cs at 3.51 to 4.13 Å. S8 has 1 Ge at 2.19 Å, 1 Zn at 2.35 Å (Ge–S–Zn 108°) and 1 Cs at 3.46 Å. The shortest Ge–Ge distance is 3.06 Å and Zn–Ge 3.56 Å.", "DFT ends in this structure from a learned potential's guess. From the starting structure it ends in a similar one, which isn't clearly lower.", "Formation energy: −0.890 eV per atom, from bcc Cs (space group Im-3m), hcp Zn (space group P6_3/mmc), Ge (space group Fd-3m) and orthorhombic S₈ (space group Fddd).", "Magnetism: no moments survive from a start with parallel spins.", "Band gap (LAK): 2.69 eV, indirect, from a point near k = (0.51, 0, −0.83) to Γ. The least direct gap is 2.72 eV, at Γ. Here k is in the reciprocal axes of the conventional cell."]}, "run_times": {"this_calculation": ["The learned potential PET-MAD, first guess at the structure, which DFT may not use (56 atoms): 15 s on 4 vCPUs (Intel Xeon).", "VASP, LAK single point, 4 runs (56 atoms): from 16 min (4 k-points, spin-polarised, light settings) to 53 min (20 k-points) on 16 vCPUs, summing to 2.0 h.", "The learned potential PET-OMat, finite-difference Hessian to precondition DFT's relaxation, 4 runs (56 atoms): 19 to 25 s each on 4 vCPUs, summing to 86 s.", "VASP, LAK relaxation, 2 runs (56 atoms, 4 k-points): 29 min (5 steps) and 2.9 h (17 steps) on 32 vCPUs.", "VASP, LAK relaxation, 2 runs (56 atoms, 3 k-points): 24 min (4 steps) and 95 min (18 steps) on 16 vCPUs (AMD EPYC).", "VASP, LAK single point with band energies (56 atoms, 6 k-points, bands at 59 k-points): 2.8 h on 16 vCPUs (AMD EPYC).", "Together these used 215 vCPU-hours."]}}